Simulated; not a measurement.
{"formula": "ZrNbRu2", "space_group": "P4/mmm", "property": "plasma frequency and Fermi velocity", "method": {"name": "r²SCAN", "program": "The DFT code and BoltzTraP2 26.3.1", "known_error": "In our tests on 28 metals, its plasma frequencies missed the measured ones by 13% in the median and were mostly too high, most of all in the magnets Fe and FeSn, at 1.7 and 2.6 times the measured."}, "notes": ["BoltzTraP2 interpolated the bands from 1800 irreducible k-points. The sums over the Fermi surface are at 300 K, without spin–orbit coupling. The plasma frequency is Drude's, unscreened. All electrons are taken to have one mean free path λ, which isn't calculated. Correlations that make electrons heavier are left out.", "These are the figures of the magnetic order that is given, and can change much with that order."], "caution": "The crystal's structure or ground state is in some doubt; see the notes after the results.", "values": {"plasma_frequency_eV": 4.89, "rms_fermi_velocity_1e5_m_per_s": 4.58, "resistivity_times_mean_free_path_1e-16_ohm_m2": 10.5, "lowest_plasma_frequency_eV": 4.68, "highest_plasma_frequency_eV": 4.99, "resistivity_times_mean_free_path_along_best_axis_1e-16_ohm_m2": 10.2, "resistivity_times_mean_free_path_along_worst_axis_1e-16_ohm_m2": 11.0, "spin_polarisation_of_current_percent": 6}, "structure": {"cell": {"a": 3.188, "c": 6.501}, "sites": [["Zr", "1a", 0, 0, 0], ["Nb", "1b", 0, 0, 0.5], ["Ru", "2h", 0.5, 0.5, 0.2591]], "relaxed_in": "r²SCAN", "starting_structure": "a calculated one from the Alexandria database"}, "ground_state": {"method": "r²SCAN", "program": "dft", "energy_above_hull_meV_per_atom": 56, "magnetic_order": "ferromagnetic", "kind_of_order_is_decided_in_this_method": false}, "notes_on_the_results": {"notes": ["The plasma frequency is 4.99 eV in the ab plane and 4.68 along c, with a root mean square of 4.89.", "The resistivity times λ is 10.2 × 10⁻¹⁶ Ω m² in the ab plane and 11.0 along c, with a harmonic mean of 10.5.", "The mean plasma frequency is 3.57 eV for the majority spin and 3.35 eV for the minority spin, which add in squares. In these sums the two spins have 0.54 and 0.18 states per eV and atom, with root-mean-square velocities of 3.86 and 6.28 × 10⁵ m/s. With one relaxation time, the current's spin polarisation is 6%, in favour of the majority spin.", "The remaining notes are on the crystal's structure and ground state.", "The magnetic order is undecided, since the lowest states are too close to rank with confidence. DFT often gives a metal weak moments that the real one lacks, so this one's may not be real."]}, "run_times": {"this_property": ["r²SCAN single point with band energies, 8 runs (4 atoms, 3,240 k-points, spin-polarised): from 7 s (bands at 108 k-points) to 15 s (bands at 320 k-points) on 16 vCPUs (AMD EPYC), summing to 91 s.", "BoltzTraP2, band interpolation and Boltzmann transport, 4 runs (4 atoms, 12 bands): from 10 s (108 irreducible k-points) to 31 s (1,800 irreducible k-points) on 4 vCPUs (Intel Xeon), summing to 68 s.", "Together these used 29 vCPU-minutes."]}}